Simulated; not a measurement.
{"defect": "a vacancy of O", "place": "3.0 Å into the amorphous SiO₂ from interface 2, strained Si₀.₅Ge₀.₅(001) under SiO₂", "stack": "SiO₂ on strained Si₀.₅Ge₀.₅(001)", "series": ["the O vacancy in a stack of SiO₂ on strained Si₀.₅Ge₀.₅(001), by its depth at interface 2, strained Si₀.₅Ge₀.₅(001) under SiO₂"], "model": "The clean cell has 208 atoms and is 10.9 × 10.9 Å in the plane. It repeats 18 Å of Si₀.₅Ge₀.₅ and 12 Å of amorphous SiO₂, with no vacuum. In the plane the Si₀.₅Ge₀.₅ has r²SCAN's lattice constant of Si (a = 5.444 Å). The alloy is ordered, but its atoms that bond to the film's anions are all Si, and so are those that bear H. Its band edges are those of a 16-atom cell, which in r²SCAN lay within 0.06 eV (about 10% of the gap) of the mean of six random 64-atom ones. The film is one small, fully bonded network of about 2.2 g/cm³, which stands in for the glass. The channel's atoms with one, two and three bonds to O number 2, 5 and 2 at interface 1, and 2, 5 and 0 at interface 2. The cell has the bonds of a model of SiO₂ on Si(001). That is one of 48 networks that were annealed by switching bonds under a model of springs, with six H atoms on chosen sorts of site. The learned potential PET-MAD relaxed the lowest, and r²SCAN chose among eight for a low energy, a clean gap, a small field in the channel and a usual density. The cell was aged until 47 anneals and pushes with PET-MAD proposed nothing that r²SCAN put 0.01 eV lower. r²SCAN then relaxed its atoms and its period. A real interface has many local structures, and this is only one. The disorder of so small a cell leaves a built-in field of about 0.5 V/nm in the film, in HSE06, which shifts its levels with depth.", "method": "Plane-wave PAW DFT in our DFT code, with waves that fade out about a cutoff of 510 eV and end at 561, the one k-point (¼, ¼, ¼) and 0.01 eV of Gaussian smearing. The meta-GGA r²SCAN and the screened hybrid HSE06 each relaxed all the atoms, at a fixed lattice. The learned potential PET-MAD, which knows no charge, relaxed 48 starts near this site and proposed 15 forms. Rough neutral single points, and then the relaxed states' orbitals, suggested which charges could be stable with the Fermi level between about -1.6 and 2.5 eV on HSE06's scale below. No charge past ±4 was tried, nor past ±2 in a cell that differs from the clean one only by an O atom or an added H. r²SCAN relaxed the likeliest forms, and some that were built by rule, with the charge +2, +1 or 0. In each charge that it held, it also relaxed any new form among the lowest two that another learned potential found from those forms and 32 or more distortions. That search had two rounds, whose starts and forms are counted together, repeats included. The second had more and other distortions, and handed up to twice as many forms to r²SCAN. HSE06 relaxed the lowest of them and further starts, with the charge 0. Each charge's lowest state was then solved again, in every functional, with a free spin and a search for lower electronic states. A charge counts only if it stays at the defect. Its periodic images are removed by this study's own solution of Komsa and Pasquarello's model, with a Gaussian charge and a fitted dipole between layers of calculated permittivity, lined up at the far atoms. As a check, HSE06 relaxed each state again in a cell of twice the area, without that search. A layer's band edges are calculated apart, in the same functional on a k-mesh, and lined up by the potential at its inner atoms. They are the bulk material's, and lack a thin layer's confinement, though a monolayer's are those of the lone sheet. A crystal's have r²SCAN's shift from spin–orbit coupling, which nothing else has, and a glass's lie in the tails of its bands. No energy has vibrations or temperature.", "known_errors": "Against 10 measured levels of dangling bonds at Si and SiC under SiO₂, HSE06 was 0.58 eV off on average (28% of the gap). That failed our check, as it did no better between like cases than predicting no change. On Si its +1/0 levels were on average 0.31 eV too low (28%), and its 0/−1 levels 0.13 eV too high (12%). On SiC those of a C adatom over a second-layer C, which may not be the measured centre, were 2.01 eV too high (62%). Against 46 measured levels of main-group defects in bulk crystals, placed in the middle of such stacks' channels, HSE06 gave a value for 43, and was 0.13 eV off on average (7% of the gap). That missed our marks, but beat predicting no change between like cases. Against 24 measured levels of transition metals placed likewise, HSE06 was 0.18 eV off on average (13% of the gap). That passed our check. Against 9 measured levels in insulators, which are less surely assigned, HSE06 gave a value for 7, and was 0.54 eV off on average (8% of the insulator's calculated gap), mostly too low. That missed our marks, but beat predicting no change between like cases. Against 36 measured valence offsets at insulators, HSE06 was 0.73 eV off on average (36% of their size), mostly too low. That missed our marks, but beat predicting no change between like cases. HSE06's isotropic hyperfine couplings were a median of 22% from 9 measured ones. That missed our marks, but beat predicting no change between like cases. This stack's HSE06 barrier for electrons from Si₀.₅Ge₀.₅ into amorphous SiO₂, as a mean over its interfaces, is 0.70 eV (23%) under one laboratory's measurement. A 4×4 k-mesh moved r²SCAN's formation energies of seven defects by up to 0.03 eV (about 1%) in a stack on Si that is 12 Å wide, and a Si vacancy's by 0.18 eV (about 5%) in one of 11 Å. The search for forms had one round unless the method says two, and it can miss a lower one, above all in a glass. After one round, a harder search put some charge over 0.1 eV lower in r²SCAN in 18 of 70 random defects, by 0.55 eV on average (19% of those formation energies) and up to 1.3. After two, a third round did so in 8 of 50 others, by 0.47 eV on average (23% of those formation energies) and up to 1.0. A state with fewer than two unpaired electrons had our DFT code's light search for lower electronic states, and its standard one lowered none of 180 such states. In 139 defects, VASP's r²SCAN levels on the same structures differed by 0.02 eV on average (0.8% of the first layer's HSE06 gap).", "notes": ["Other charges were tried only in r²SCAN, which gave none that HSE06 took up. This cell can't show a shallow level.", "The defect may have further levels in its own layer's wider gap, since a charge whose orbital lies in the bands of Si₀.₅Ge₀.₅ can't be kept on it here."], "conventions": "Edges, levels and orbitals count from each functional's own valence edge of Si₀.₅Ge₀.₅, where that layer comes nearest to the defect. A formation energy has the Fermi level there, and exchanges atoms with O₂ molecules. Atoms keep their numbers in the clean stack. The near atoms' places count from the defect's centre, with z across the layers. Each is at its periodic image nearest that, so a bond may cross the cell's edge. An IAO charge is an atom's charge in our DFT code's intrinsic atomic orbitals.", "the_site_in_the_clean_stack_in_HSE06": {"atoms": [{"atom": "O165", "bonds_angstrom": ["Si 1.626", "Si 1.627"], "bond_angles_degrees": [160.4], "iao_charge": -0.92}], "distances_between_its_neighbours_angstrom": [3.21]}, "band_edges_eV": {"HSE06": {"Si₀.₅Ge₀.₅": {"valence": 0.0, "conduction": 0.74}, "amorphous SiO₂": {"valence": -4.49, "conduction": 2.98}}, "HISS": {"Si₀.₅Ge₀.₅": {"valence": 0.0, "conduction": 0.98}, "amorphous SiO₂": {"valence": -5.03, "conduction": 3.51}}, "TASK": {"Si₀.₅Ge₀.₅": {"valence": 0.0, "conduction": 0.72}, "amorphous SiO₂": {"valence": -4.26, "conduction": 4.24}}, "r²SCAN": {"Si₀.₅Ge₀.₅": {"valence": 0.0, "conduction": 0.42}, "amorphous SiO₂": {"valence": -3.86, "conduction": 2.5}}, "G₀W₀ from HSE06, in the bulk crystal, on HSE06's scale, with no like correction to the defect's levels": {"known_error": "G₀W₀'s edges aren't shown to be better than the hybrids'. It has no vertex terms or vibrations, its gap of Si is 1.41 eV, or 26% over the 1.12 measured at room temperature, and a start from r²SCAN made seven crystals' gaps 6 to 15% narrower.", "Si₀.₅Ge₀.₅": {"valence": -0.55, "conduction": 0.43}}}, "lowest held charges as the Fermi level rises through the gap of Si₀.₅Ge₀.₅": {"HSE06": ["0"], "HISS": ["0"], "TASK": ["0"], "r²SCAN": ["0"]}, "charge_states": [{"charge": "0", "formation_energy_eV": {"HSE06": 6.13, "HISS": 6.64, "r²SCAN": 6.25}, "in_HSE06": {"net_spin_moment_mu_B": 0, "atoms": [{"atom": "Si116", "bonds_angstrom": {"O186": 1.637, "O194": 1.64, "O146": 1.649, "Si136": 2.629}, "bond_angles_degrees": [103.7, 103.7, 105.7, 109.4, 114.7, 118.7], "iao_charge": 1.39, "iao_charge_in_the_clean_stack": 1.85}, {"atom": "Si136", "bonds_angstrom": {"O150": 1.619, "O162": 1.643, "O189": 1.654, "Si116": 2.629}, "bond_angles_degrees": [97.7, 102.4, 103.6, 109.4, 112.7, 130.8], "iao_charge": 1.41, "iao_charge_in_the_clean_stack": 1.86}], "distances_across_the_defect_angstrom": {"Si116–Si136": 2.63}, "new_bonds_angstrom": {"Si116–Si136": 2.63}, "largest_move_of_a_host_atom_angstrom": {"within 5 Å": 0.31, "beyond": 0.14}, "included_correction_for_periodic_images_eV": 0.0, "near_atoms_angstrom": {"Si116": [-0.31, 1.29, -0.05], "Si136": [0.68, -1.13, -0.29], "O186": [-1.7, 1.49, 0.78], "O150": [-0.13, -1.94, -1.43], "O162": [2.2, -0.7, -0.76], "O146": [0.88, 2.2, 0.64], "O194": [-0.6, 2.05, -1.48], "O189": [0.95, -2.3, 0.85], "O156": [1.59, 0.8, 2.66], "Si139": [2.15, 1.87, 1.59], "O184": [-0.45, -0.78, 3.28], "Si142": [3.58, 0.0, -0.34], "O207": [3.32, 1.18, 0.73], "O182": [-2.28, -1.12, -2.58], "Si141": [-1.29, -2.39, -2.46], "Si128": [-3.29, 1.75, 1.03], "Si6": [0.63, 0.31, 3.88]}}, "change of HSE06's formation energy in a cell of twice the area, eV": 0.0}], "to_add_to_HSE06's_formation_energies_eV": {"with O from amorphous SiO₂ that is in equilibrium with the element Si": -4.29}, "charges_tried_and_not_held": {"r²SCAN": {"+2": "a hole lay in the stack's own filled states, wholly or in part"}}, "agreement_of_the_functionals": {"formation_energies_of_one_sign": "1 of 1"}, "run_times": ["r²SCAN relaxation in our DFT code, 18 runs (207 to 208 atoms): 57 to 933 s each on 16 vCPUs (AMD EPYC, AMD EPYC 9755, Intel Xeon, Intel Xeon 6975P-C).", "search of the defect's forms with the learned potential PET-MAD, 2 runs (207 atoms): 143 to 233 s each on 16 vCPUs (AMD EPYC, Intel Xeon).", "r²SCAN single point with a search for lower states in our DFT code, 5 runs (207 to 208 atoms): 113 to 2,216 s each on 16 vCPUs (AMD EPYC, Intel Xeon).", "r²SCAN rough single points on the proposed forms in our DFT code, 4 runs (207 atoms): 121 to 177 s each on 16 vCPUs (AMD EPYC, Intel Xeon).", "relaxations with a learned potential, and not DFT, 4 runs (207 atoms): 5 to 10 s each on one shared H100.", "HSE06 relaxation in our DFT code, 2 runs (207 to 208 atoms): 252 to 292 s each on 16 vCPUs (AMD EPYC).", "HSE06 single point with a search for lower states in our DFT code (208 atoms): 31 s on one H200.", "HSE06 single point with a search for lower states in our DFT code (207 atoms): 1,555 s on 32 vCPUs (Intel Xeon).", "HISS single point with a search for lower states in our DFT code, 2 runs (207 to 208 atoms): 47 to 64 s each on one H100.", "TASK single point with a search for lower states in our DFT code (207 atoms): 12 s on one H100.", "TASK single point with a search for lower states in our DFT code (208 atoms): 99 s on 16 vCPUs (AMD EPYC).", "HSE06 relaxation in our DFT code (416 atoms): 37 s on one H200.", "HSE06 relaxation in our DFT code (415 atoms): 35 s on one H100."]}